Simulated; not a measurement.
{"formula": "Tb3Co2Ge3", "space_group": "Cmcm", "property": "electric field gradients and quadrupole couplings", "method": {"name": "r²SCAN", "program": "our DFT code", "known_error": "In our tests on 74 crystals, none a known magnet or with a U, 83 quadrupole couplings lay typically 10% from the measured ones, but small ones can be far off, and in four salts with nearly degenerate d orbitals Fe's Mössbauer splittings were mostly 1.6 to 3 times too large."}, "notes": ["The gradients are for atoms at rest. Vzz is the tensor's principal value of largest size. A coupling is the size of eQVzz/h, for the isotope's tabulated quadrupole moment Q (Stone, IAEA, INDC(NDS)-0833, 2021). A site's number counts its element's sites in the structure's order.", "The gradients are those of the magnetic state, whose order, uneven filling of the orbitals or slight distortion can give a site a gradient or an asymmetry that the structure's symmetry forbids. Where it makes a site's atoms differ, the largest is given. An NQR line leaves out the hyperfine field of that order, which would split it.", "In our tests on five metals of lanthanides with 4f in the core, each relaxed in both codes, our DFT code's and VASP's gradients at atoms other than the lanthanide and Pt differed by up to a quarter, and small ones and their asymmetries by more.", "Any hyperfine field from the 4f moments of Tb is left out.", "The remaining notes are on the crystal's structure and ground state.", "Tb is calculated as trivalent, with its 4f electrons held in the core, so their moment and levels are left out. Its PAW file is pslibrary's, regenerated with an added f projector that was set by agreement with VASP.", "r²SCAN puts the magnetic metals Cr, Fe and Co too low in energy beside many of their compounds, so one that has been made can seem unstable, most of all where that element is among its competing phases.", "r²SCAN can give a metal moments that are too large, or that the real one lacks, and can choose the wrong order."], "caution": "Some of these results are doubtful; see the notes after them.", "values": {"sites": {"Tb1": {"Vzz_1e21_V_per_m2": null}, "Tb2": {"Vzz_1e21_V_per_m2": null}, "Co": {"Vzz_1e21_V_per_m2": -5.78, "asymmetry": 0.86, "Vzz_axis": "at 62° to its shortest bond (to Ge)", "isotope": "59Co", "quadrupole_coupling_size_MHz": 58.7, "highest_NQR_line_MHz": 11.6}, "Ge1": {"Vzz_1e21_V_per_m2": 3.89, "asymmetry": 0.99, "isotope": "73Ge", "quadrupole_coupling_size_MHz": 18.4, "highest_NQR_line_MHz": 2.81}, "Ge2": {"Vzz_1e21_V_per_m2": 10.7, "asymmetry": 0.35, "isotope": "73Ge", "quadrupole_coupling_size_MHz": 50.7, "highest_NQR_line_MHz": 8.36}}}, "structure": {"cell": {"a": 4.197, "b": 10.476, "c": 13.961}, "sites": [["Tb", "4c", 0, 0.1363, 0.25], ["Tb", "8f", 0, 0.4153, 0.1096], ["Co", "8f", 0, 0.29, 0.5866], ["Ge", "4c", 0, 0.8327, 0.25], ["Ge", "8f", 0, 0.1218, 0.0411]], "relaxed_in": "r²SCAN", "starting_structure": "a calculated one from the Materials Project"}, "ground_state": {"method": "r²SCAN", "program": "our DFT code", "energy_above_hull_meV_per_atom": 13, "magnetic_order_without_4f_moments": "antiferromagnetic"}, "notes_on_the_results": {"notes": ["In 10²¹ V/m², Vzz comes out as −12.4 (asymmetry 0.03) at Tb1 and −2.2 (asymmetry 0.77) at Tb2. That isn't given as a value, since the 4f electrons are frozen as a round shell, which leaves out their own gradient.", "By Löwdin's projections, Co's d orbitals hold 7.85 electrons, and dxy + dx²−y² − (dxz + dyz)/2 − dz² is −0.19, with z along the axis of Vzz. These counts move charge from anions to cations, so they compare only between sites with like neighbours, and to about 0.03 electron. A positive imbalance makes Vzz more positive, but uneven p orbitals, which aren't counted, often outweigh it.", "At Ge1 and Ge2, a coarser mesh of k-points may change the gradient by up to a quarter, or by 0.04 × 10²¹ V/m² where it is small.", "Where the asymmetry is near 1, Vzz's sign and axis say little."]}, "run_times": {"this_property": ["Our DFT code, r²SCAN single point with electric field gradients, 2 runs (32 atoms, spin-polarised): 75 s (84 k-points) and 1.8 min (168 k-points) on 16 vCPUs (AMD EPYC).", "Our DFT code, r²SCAN single point (32 atoms, 144 k-points, spin-polarised): 2.4 min on 16 vCPUs (AMD EPYC).", "Together these used 88 vCPU-minutes."]}}